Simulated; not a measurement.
{"formula": "C14H14Cl2N2OZn", "space_group": "P-1", "property": "electric field gradients and quadrupole couplings", "method": {"name": "r²SCAN+rVV10", "program": "dft", "known_error": "In our tests on 74 crystals, 83 quadrupole couplings of various elements lay typically 10% from the measured ones, and within 25% four times in five, though small ones can be far off."}, "notes": ["The gradients are for atoms at rest. Vzz is the tensor's principal value of largest size. A coupling is the size of eQVzz/h, for the isotope's tabulated quadrupole moment Q (Stone, IAEA, INDC(NDS)-0833, 2021). A site's number counts its element's sites in the structure's order.", "Our tests had no ²H, and no ¹⁴N in a molecule. Where water or a CH₃, NH₃ or NH₄ group turns, a measured coupling is an average, and can be far smaller.", "The remaining notes are on the crystal's structure and ground state.", "In a crystal of molecules, the gap in r²SCAN+rVV10 was typically 35 to 45% narrower than by G₀W₀ in our tests."], "caution": "Some of these results are doubtful; see the notes after them.", "structure": {"cell": {"a": 7.546, "b": 9.045, "c": 10.503, "alpha": 94.26, "beta": 92.38, "gamma": 95.7}, "sites": [["N", "2i", 0.2306, 0.4102, 0.1889], ["N", "2i", 0.2549, 0.5665, 0.9825], ["H", "2i", 0.0394, 0.2495, 0.492], ["H", "2i", 0.0881, 0.4277, 0.5752], ["H", "2i", 0.1404, 1.0157, 0.5788], ["H", "2i", 0.1531, 0.9998, 0.8141], ["H", "2i", 0.1583, 0.8342, 0.9912], ["H", "2i", 0.236, 0.1263, 0.3776], ["H", "2i", 0.2632, 0.3118, 0.5496], ["H", "2i", 0.2362, 0.8812, 0.4765], ["H", "2i", 0.3302, 0.3755, 0.8819], ["H", "2i", 0.3728, 0.0184, 0.5745], ["H", "2i", 0.3288, 0.0002, 0.1796], ["H", "2i", 0.3555, 0.1431, 0.9814], ["H", "2i", 0.3437, 0.662, 0.5637], ["H", "2i", 0.3527, 0.4975, 0.7381], ["Zn", "2i", 0.2207, 0.632, 0.1729], ["C", "2i", 0.1387, 0.3455, 0.5098], ["C", "2i", 0.1989, 0.8904, 0.7984], ["C", "2i", 0.2022, 0.798, 0.8978], ["C", "2i", 0.2153, 0.3355, 0.2929], ["C", "2i", 0.2485, 0.9442, 0.5699], ["C", "2i", 0.2499, 0.8435, 0.6767], ["C", "2i", 0.2485, 0.1855, 0.2923], ["C", "2i", 0.257, 0.6553, 0.8781], ["C", "2i", 0.2791, 0.3408, 0.0796], ["C", "2i", 0.2909, 0.4297, 0.9704], ["C", "2i", 0.2997, 0.1153, 0.1803], ["C", "2i", 0.3152, 0.1931, 0.0711], ["C", "2i", 0.3044, 0.7004, 0.658], ["C", "2i", 0.3086, 0.6071, 0.7565], ["O", "2i", 0.1681, 0.4175, 0.3938], ["Cl", "2i", 0.0083, 0.2447, 0.7823], ["Cl", "2i", 0.4708, 0.7554, 0.264]], "relaxed_in": "r²SCAN+rVV10", "starting_structure": "a measured one from the Crystallography Open Database"}, "values": {"sites": {"N1": {"Vzz_1e21_V_per_m2": -4.91, "asymmetry": 0.57, "isotope": "14N", "quadrupole_coupling_size_MHz": 2.43, "highest_NQR_line_MHz": 2.17}, "N2": {"Vzz_1e21_V_per_m2": -6.31, "asymmetry": 0.07, "isotope": "14N", "quadrupole_coupling_size_MHz": 3.12, "highest_NQR_line_MHz": 2.39}, "H1": {"Vzz_1e21_V_per_m2": 2.75, "asymmetry": 0.08, "isotope": "2H", "quadrupole_coupling_size_MHz": 0.19, "highest_NQR_line_MHz": 0.146}, "H2": {"Vzz_1e21_V_per_m2": 2.77, "asymmetry": 0.09, "isotope": "2H", "quadrupole_coupling_size_MHz": 0.192, "highest_NQR_line_MHz": 0.148}, "H3": {"Vzz_1e21_V_per_m2": 2.77, "asymmetry": 0.04, "isotope": "2H", "quadrupole_coupling_size_MHz": 0.191, "highest_NQR_line_MHz": 0.145}, "H4": {"Vzz_1e21_V_per_m2": 2.78, "asymmetry": 0.07, "isotope": "2H", "quadrupole_coupling_size_MHz": 0.192, "highest_NQR_line_MHz": 0.148}, "H5": {"Vzz_1e21_V_per_m2": 2.8, "asymmetry": 0.08, "isotope": "2H", "quadrupole_coupling_size_MHz": 0.193, "highest_NQR_line_MHz": 0.149}, "H6": {"Vzz_1e21_V_per_m2": 2.91, "asymmetry": 0.08, "isotope": "2H", "quadrupole_coupling_size_MHz": 0.201, "highest_NQR_line_MHz": 0.155}, "H7": {"Vzz_1e21_V_per_m2": 2.65, "asymmetry": 0.08, "isotope": "2H", "quadrupole_coupling_size_MHz": 0.183, "highest_NQR_line_MHz": 0.141}, "H8": {"Vzz_1e21_V_per_m2": 2.72, "asymmetry": 0.05, "isotope": "2H", "quadrupole_coupling_size_MHz": 0.188, "highest_NQR_line_MHz": 0.143}, "H9": {"Vzz_1e21_V_per_m2": 2.62, "asymmetry": 0.09, "isotope": "2H", "quadrupole_coupling_size_MHz": 0.181, "highest_NQR_line_MHz": 0.14}, "H10": {"Vzz_1e21_V_per_m2": 2.72, "asymmetry": 0.03, "isotope": "2H", "quadrupole_coupling_size_MHz": 0.188, "highest_NQR_line_MHz": 0.142}, "H11": {"Vzz_1e21_V_per_m2": 2.75, "asymmetry": 0.05, "isotope": "2H", "quadrupole_coupling_size_MHz": 0.19, "highest_NQR_line_MHz": 0.145}, "H12": {"Vzz_1e21_V_per_m2": 2.83, "asymmetry": 0.07, "isotope": "2H", "quadrupole_coupling_size_MHz": 0.195, "highest_NQR_line_MHz": 0.15}, "H13": {"Vzz_1e21_V_per_m2": 2.81, "asymmetry": 0.07, "isotope": "2H", "quadrupole_coupling_size_MHz": 0.194, "highest_NQR_line_MHz": 0.149}, "H14": {"Vzz_1e21_V_per_m2": 2.79, "asymmetry": 0.09, "isotope": "2H", "quadrupole_coupling_size_MHz": 0.193, "highest_NQR_line_MHz": 0.149}, "Zn": {"Vzz_1e21_V_per_m2": 4.46, "asymmetry": 0.89, "isotope": "67Zn", "quadrupole_coupling_size_MHz": 13.1, "highest_NQR_line_MHz": 3.54}, "C1": {"Vzz_1e21_V_per_m2": 5.25, "asymmetry": 0.11}, "C2": {"Vzz_1e21_V_per_m2": 3.0, "asymmetry": 0.04}, "C3": {"Vzz_1e21_V_per_m2": 2.92, "asymmetry": 0.25}, "C4": {"Vzz_1e21_V_per_m2": -2.6, "asymmetry": 0.38}, "C5": {"Vzz_1e21_V_per_m2": 0.78, "asymmetry": 0.36}, "C6": {"Vzz_1e21_V_per_m2": 3.28, "asymmetry": 0.24}, "C7": {"Vzz_1e21_V_per_m2": 2.19, "asymmetry": 0.51}, "C8": {"Vzz_1e21_V_per_m2": -2.71, "asymmetry": 0.06}, "C9": {"Vzz_1e21_V_per_m2": -2.52, "asymmetry": 0.85}, "C10": {"Vzz_1e21_V_per_m2": 3.93, "asymmetry": 0.45}, "C11": {"Vzz_1e21_V_per_m2": 4.17, "asymmetry": 0.1}, "C12": {"Vzz_1e21_V_per_m2": 2.79, "asymmetry": 0.13}, "C13": {"Vzz_1e21_V_per_m2": 2.81, "asymmetry": 0.14}, "C14": {"Vzz_1e21_V_per_m2": 2.82, "asymmetry": 0.18}, "O": {"Vzz_1e21_V_per_m2": 16.4, "asymmetry": 0.6, "isotope": "17O", "quadrupole_coupling_size_MHz": 10.1, "highest_NQR_line_MHz": 2.87}, "Cl1": {"Vzz_1e21_V_per_m2": 11.9, "asymmetry": 0.03, "Vzz_axis": "towards a neighbouring Zn", "isotope": "35Cl", "quadrupole_coupling_size_MHz": 23.4, "highest_NQR_line_MHz": 11.7}, "Cl2": {"Vzz_1e21_V_per_m2": 10.6, "asymmetry": 0.11, "Vzz_axis": "towards a neighbouring Zn", "isotope": "35Cl", "quadrupole_coupling_size_MHz": 20.8, "highest_NQR_line_MHz": 10.4}}}, "ground_state": {"method": "r²SCAN+rVV10", "program": "dft", "energy_above_hull_meV_per_atom": 194, "magnetic_order": "none"}, "notes_on_the_results": {"notes": ["By Löwdin's projections, Cl1's p orbital along the axis of Vzz holds 1.79 electrons, and the two across it 1.95 each on average; Cl2's p orbital along the axis of Vzz holds 1.81 electrons, and the two across it 1.95 each on average. These counts move charge from anions to cations, so they compare only between sites with like neighbours, and to about 0.03 electron. In our tests an imbalance of under 0.2 electron followed the gradient poorly.", "Where the asymmetry is near 1, Vzz's sign and axis say little.", "The remaining notes are on the crystal's structure and ground state.", "Its volume ends 7% smaller than in the measured structure from which it began. The calculation leaves out thermal and zero-point expansion."]}, "run_times": {"this_property": ["r²SCAN+rVV10 single point with electric field gradients (68 atoms, 60 k-points): 40 s on 16 vCPUs (Intel Xeon).", "r²SCAN+rVV10 single point (68 atoms, 60 k-points): 44 s on 16 vCPUs (AMD EPYC).", "Together these used 22 vCPU-minutes."]}}